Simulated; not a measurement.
{"formula": "RbZn2AsH2", "space_group": "Cmcm", "property": "electric field gradients and quadrupole couplings", "method": {"name": "r²SCAN", "program": "dft", "known_error": "In our tests on 74 crystals, 83 quadrupole couplings of various elements lay typically 10% from the measured ones, and within 25% four times in five, though small ones can be far off."}, "notes": ["The gradients are for atoms at rest. Vzz is the tensor's principal value of largest size. A coupling is the size of eQVzz/h, for the isotope's tabulated quadrupole moment Q (Stone, IAEA, INDC(NDS)-0833, 2021).", "Our tests had no ²H.", "The remaining notes are on the crystal's structure and ground state.", "The gap in r²SCAN is typically 20 to 30% too narrow, by our tests."], "structure": {"cell": {"a": 7.665, "b": 12.932, "c": 5.012}, "sites": [["Rb", "4c", 0, 0.1819, 0.25], ["Zn", "8e", 0.3267, 0, 0], ["As", "4c", 0, 0.6352, 0.25], ["H", "8g", 0.1926, 0.9492, 0.25]], "relaxed_in": "r²SCAN", "starting_structure": "a calculated one from the Alexandria database"}, "values": {"sites": {"Rb": {"Vzz_1e21_V_per_m2": 1.02, "asymmetry": 0.01, "isotope": "87Rb", "quadrupole_coupling_size_MHz": 3.29, "highest_NQR_line_MHz": 1.65}, "Zn": {"Vzz_1e21_V_per_m2": -2.55, "asymmetry": 0.15, "isotope": "67Zn", "quadrupole_coupling_size_MHz": 7.52, "highest_NQR_line_MHz": 2.25}, "As": {"Vzz_1e21_V_per_m2": 3.84, "asymmetry": 0.04, "Vzz_axis": "along b", "isotope": "75As", "quadrupole_coupling_size_MHz": 28.9, "highest_NQR_line_MHz": 14.4}, "H": {"Vzz_1e21_V_per_m2": -0.49, "asymmetry": 0.32, "isotope": "2H", "quadrupole_coupling_size_MHz": 0.034, "highest_NQR_line_MHz": 0.028}}}, "ground_state": {"method": "r²SCAN", "program": "dft", "energy_above_hull_meV_per_atom": 27, "magnetic_order": "none"}, "notes_on_the_results": {"notes": ["By Löwdin's projections, As's p orbital along the axis of Vzz holds 1.51 electrons, and the two across it 1.58 each on average. These counts move charge from anions to cations, so they compare only between sites with like neighbours, and to about 0.03 electron. In our tests an imbalance of under 0.2 electron followed the gradient poorly.", "The remaining notes are on the crystal's structure and ground state.", "The crystal's relaxation began in space group P2_1/m with 12 atoms in the primitive cell, and ended within 0.03 Å of the higher symmetry of space group Cmcm."]}, "run_times": {"this_property": ["r²SCAN single point with electric field gradients (12 atoms, 150 k-points): 16 s on 4 vCPUs (Intel Xeon).", "r²SCAN single point (12 atoms, 150 k-points): 38 s on 4 vCPUs (Intel Xeon).", "Together these used 3.6 vCPU-minutes."]}}